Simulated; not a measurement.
{"formula": "CsGeBr3", "space_group": "R3m", "property": "orbital make-up of the electronic states", "method": {"name": "r²SCAN+rVV10, with Löwdin's projections of the states", "program": "our DFT code", "known_error": "In our tests on 61 crystals, our DFT code and VASP agreed within 0.05 eV on a centre and 1 point on a share nine times in ten, but another choice of orbitals often changes a share by 10 to 60% of itself, and typically moves a centre by 0.1 eV, or by 0.3 for an early metal's d and 0.7 for a metal's p."}, "notes": ["Our DFT code projects the states on free atoms' orbitals, made orthogonal by Löwdin's method, and our own script averages over energy, so counts and shares are approximate.", "A shell's centre is the mean energy of the middle 80% of its filled states, over all its element's atoms, and its marks are the means around their 10% and 90% points. Its count includes its share of the bonds, so a formally empty shell has one too.", "Energies are from the valence-band top, and states are counted down to −17 eV. A shell may have gaps between its marks, so its centre is a mean and needn't be a level. Weight in a distant band can pull a mark far out, and the centre too.", "The shares of the highest filled and the lowest empty state are means over any states that are degenerate with them. Those within 0.3 eV can differ, since a flatter band nearby can outweigh that state.", "The rest of the states lies in shells that aren't named, such as most elements' outer s, or in no orbital, as between the atoms. Most metals' empty p shells aren't projected on, so their neighbours' counts and shares take in part of that weight.", "The empty d shell of Cs isn't projected on, so the other atoms' shares take in part of that weight.", "These states are calculated without spin–orbit coupling, which would split Br 4p and Cs 5p.", "The remaining notes are on the crystal's structure and ground state.", "The gap of a halide in r²SCAN+rVV10 is typically 25 to 35% too narrow, by our tests."], "caution": "Some of these results are doubtful; see the notes after them.", "values": {"filled_shells": {"Cs 5p": {"electrons_per_atom": 6.0, "centre_eV": -8.74, "lower_mark_eV": -8.8, "upper_mark_eV": -8.7}, "Ge 4s": {"electrons_per_atom": 1.9, "centre_eV": -7.23, "lower_mark_eV": -11.4, "upper_mark_eV": -1.5}, "Ge 4p": {"electrons_per_atom": 1.8, "centre_eV": null, "lower_mark_eV": null, "upper_mark_eV": -2.0}, "Br 4p": {"electrons_per_atom": 5.4, "centre_eV": -3.33, "lower_mark_eV": -5.4, "upper_mark_eV": -2.3}}, "shares_within_0.3_eV_of_the_valence_band_top_percent": {"Br 4p": 49, "Ge 4s": 32, "Ge 4p": 17, "the rest": 2}, "shares_within_0.3_eV_of_the_conduction_band_bottom_percent": {"Ge 4p": 74, "Br 4p": 11, "Ge 4s": 2, "the rest": 13}, "shares_of_the_highest_filled_state_percent": {"Br 4p": 52, "Ge 4s": 34, "Ge 4p": 13, "the rest": 1}, "shares_of_the_lowest_empty_state_percent": {"Ge 4p": 71, "Br 4p": 12, "Ge 4s": 5, "the rest": 13}}, "structure": {"cell": {"a": 7.827, "c": 9.849}, "sites": [["Cs", "3a", 0, 0, 0], ["Ge", "3a", 0, 0, 0.4767], ["Br", "9b", 0.1606, 0.8394, 0.3423]], "relaxed_in": "r²SCAN+rVV10", "starting_structure": "a calculated one from the Materials Project"}, "ground_state": {"method": "r²SCAN+rVV10", "program": "our DFT code", "energy_above_hull_meV_per_atom": 0, "magnetic_order": "none"}, "notes_on_the_results": {"notes": ["Part of Ge 4p lies far down, among the s bands, which pull its lower mark down to −15.6 eV, and can pull its centre too, which comes out at −5.59 eV, so neither is given as a value.", "The highest energy at which Cs 5p holds most of the states is −8.63 eV, with no empty range between that and the next filled states.", "At the valence-band top the band is so light that few k-points lie near it, so the shares within 0.3 eV of it may be off by 10 points."]}, "run_times": {"this_property": ["Our DFT code, r²SCAN+rVV10 single point with density of states (5 atoms, 5×5×5 k-mesh, 10×10×10 k-mesh for the density of states): 9 s on 16 vCPUs (AMD EPYC)."]}}